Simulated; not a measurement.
{"formula": "La2NiPd4Sb3", "space_group": "P-4m2", "property": "magnetic ground state among collinear orders", "method": {"name": "r²SCAN", "program": "dft", "known_error": "On metals of V to Ni other than oxides and halides in our tests, it told rightly whether a magnet has a net moment or is an antiferromagnet in 82 of 96, made strong magnets' net moments 14% too large on average, and gave moments to 13 of 22 that have no magnetic order. Its competing phases and elements may have used any of our builds. Put on one zero, their energies agreed within 0.13 meV per atom in nine of ten, but about one magnetic run in fifty ended in another state."}, "notes": ["The moments are spins alone, and a site's is that within a sphere whose radius is about 0.4 of its atom's shortest bond.", "A label such as Pd3 counts that element's sites, in the structure's order.", "The values with spin–orbit coupling rest on a further run, with no atom moved and the spins started along c. All the others leave it out.", "Plain r²SCAN's moments in the antiferromagnetic metals that we tested were about right where the measured ones are large, but 1 to 2 μB too high where those are about 2 μB or less. Plain r²SCAN also gives moments, small or large, to many metals that have no magnetic order."], "caution": "Some of these results are doubtful; see the notes after them.", "values": {"magnetic_order": "antiferromagnetic", "kind_of_order_is_decided_in_this_method": false, "net_moment_μB_per_formula_unit": 0.0, "site_moments_μB": {"Ni": [0.77, -0.77], "Pd3": [0.05, -0.05]}, "with_spin_orbit": {"sizes_of_spin_moments_μB": {"Ni": 0.75}}, "without_it_on_the_same_k_points": {"sizes_of_spin_moments_μB": {"Ni": 0.75}}, "list_of_orders": [{"order": "the ground state's order (spins opposed in none of the Ni–Ni pairs at 4.54 Å and all at 10.47 Å)", "energy_meV_per_magnetic_atom": -3.4}, {"order": "parallel spins", "energy_meV_per_magnetic_atom": 0}, {"order": "spins opposed in half of the Ni–Ni pairs at 4.54 Å and none at 10.47 Å", "energy_meV_per_magnetic_atom": 0.2}, {"order": "spins opposed in half of the Ni–Ni pairs at 4.54 Å and all at 10.47 Å", "energy_meV_per_magnetic_atom": 0.9}, {"order": "spins opposed in all of the Ni–Ni pairs at 4.54 Å and none at 10.47 Å", "energy_meV_per_magnetic_atom": 18.2}]}, "structure": {"cell": {"a": 4.541, "c": 10.468}, "sites": [["La", "2g", 0, 0.5, 0.247], ["Ni", "1a", 0, 0, 0], ["Pd", "1c", 0.5, 0.5, 0.5], ["Pd", "1d", 0, 0, 0.5], ["Pd", "2g", 0, 0.5, 0.8834], ["Sb", "1b", 0.5, 0.5, 0], ["Sb", "2g", 0, 0.5, 0.6352]], "relaxed_in": "r²SCAN", "starting_structure": "a calculated one from the Alexandria database"}, "ground_state": {"method": "r²SCAN", "program": "dft", "energy_above_hull_meV_per_atom": 73}, "notes_on_the_results": {"notes": ["By their coarse meshes of k-points, the list's energies can be several meV off.", "The magnetic order is undecided, since the lowest states are too close to rank with confidence. One of them has a net moment of 0.7 μB per formula unit, and the values are for another. Spins are parallel out to 10.15 Å, and opposed in all of the Ni–Ni pairs at 10.47 Å and in all at 11.41 Å. The spins form alternating (001) layers, 10.5 Å apart.", "This is the lowest state found from eight collinear starts. The list's distances and energies, per Ni, are from rougher runs with fewer k-points, on the structure relaxed from parallel spins. With the full k-points, and relaxed only where that promised a gain, this state lies 0.9 meV per Ni below parallel spins. Relaxing this order promised next to no gain, so its structure is the one to which the parallel start relaxed. The list leaves out further states, from +14.3 up."]}}